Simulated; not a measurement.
{"formula": "Rh4AuAl5", "space_group": "P4/mmm", "property": "relaxed structure and formation energy", "method": {"name": "r²SCAN", "program": "dft", "known_error": "On alloys and other crystals with few anions or none in our tests, it missed measured formation enthalpies by 0.05 eV per atom and volumes by 1.5% on average. Its competing phases and elements may have used any of our builds. Put on one zero, their energies agreed within 0.13 meV per atom in nine of ten, but about one magnetic run in fifty ended in another state."}, "notes": ["A learned potential took the relaxation's first steps, and DFT finished it. No distortion of lower symmetry was looked for, except any that an order of spins or orbitals brings, so the crystal may be unstable against one.", "The values with spin–orbit coupling rest on a further run, with no atom moved. All the others leave it out.", "The hull is built from a list of measured and predicted phases of these elements, in the same method. Most of those were relaxed by a learned potential and then loosely by DFT, which in a few left the potential's cell as it was.", "In our tests the cohesive energies of 22 transition metals missed by 0.4 eV per atom on average, and a compound carries its elements' errors in proportion.", "The states at the Fermi level are averaged over about 0.1 eV.", "A label such as Rh1 counts that element's sites, in the structure's order.", "The formation energy is relative to fcc Rh, fcc Au and fcc Al.", "Our list of phases has no other structure of this formula, so none was compared."], "structure": {"cell": {"a": 2.976, "c": 15.559}, "sites": [["Rh", "2g", 0, 0, 0.2102], ["Rh", "2g", 0, 0, 0.404], ["Au", "1a", 0, 0, 0], ["Al", "1d", 0.5, 0.5, 0.5], ["Al", "2h", 0.5, 0.5, 0.115], ["Al", "2h", 0.5, 0.5, 0.3071]], "relaxed_in": "r²SCAN", "before_relaxation": {"source": "a calculated one from the Alexandria database", "space_group": "P4/mmm", "cell": {"a": 2.998, "c": 15.719}, "sites": [["Rh", "2g", 0, 0, 0.2102], ["Rh", "2g", 0, 0, 0.404], ["Au", "1a", 0, 0, 0], ["Al", "1d", 0.5, 0.5, 0.5], ["Al", "2h", 0.5, 0.5, 0.1149], ["Al", "2h", 0.5, 0.5, 0.307]]}}, "values": {"formation_energy_eV_per_atom": -0.982, "energy_above_hull_meV_per_atom": 34, "cohesive_energy_eV_per_atom": 5.3, "band_gap_eV": 0.0, "states_at_fermi_level_per_eV_per_atom": 0.25, "unenhanced_sommerfeld_coefficient_mJ_per_K2_per_mol_of_atoms": 0.59, "density_g_per_cm3": 8.96, "volume_Å3_per_atom": 13.78, "magnetic_order": "none", "formation_energy_with_spin_orbit_eV_per_atom": -0.983, "band_gap_with_spin_orbit_eV": 0.0, "states_at_fermi_level_with_spin_orbit_per_eV_per_atom": 0.25, "dimensions_of_bonding": 3, "is_polar": false, "nearest_neighbours_Å": {"Rh–Al": 2.57, "Au–Al": 2.76}, "neighbours": {"Rh1": "8 Al (4 at 2.57 and 4 at 2.59 Å) and 5 Rh (4 at 2.98 and 1 at 3.02 Å)", "Rh2": "8 Al (4 at 2.58 and 4 at 2.59 Å) and 6 Rh (4 at 2.98, 1 at 2.99 and 1 at 3.02 Å)", "Au": "8 Al at 2.76 Å and 4 Au at 2.98 Å", "Al1": "8 Rh at 2.58 Å and 6 Al (4 at 2.98 and 2 at 3.00 Å)", "Al2": "4 Rh at 2.57 Å, 4 Au at 2.76 Å and 5 Al (4 at 2.98 and 1 at 2.99 Å)", "Al3": "8 Rh at 2.59 Å and 6 Al (4 at 2.98, 1 at 2.99 and 1 at 3.00 Å)"}, "shortest_distances_of_other_pairs_Å": {"Rh–Au": 3.27}, "lowest_mixture_of_other_formulas": [{"formula": "RhAl", "space_group": "Pm-3m", "share_of_atoms": 0.8, "formation_energy_eV_per_atom": -1.167, "structure_is_from": "the Materials Project"}, {"formula": "Au7Al4", "space_group": "P2_1/m", "share_of_atoms": 0.11, "formation_energy_eV_per_atom": -0.349, "structure_is_from": "our own calculations"}, {"formula": "AuAl2", "space_group": "Fm-3m", "share_of_atoms": 0.09, "formation_energy_eV_per_atom": -0.483, "structure_is_from": "the Materials Project"}], "energy_above_that_mixture_meV_per_atom": 34}, "notes_on_the_results": {"notes": ["No lower state came from starting with parallel or opposed spins.", "Its electrons could fill whole bands, but these overlap the next by at least 1.36 eV."]}, "run_times": {"relaxation_and_ground_state": ["The learned potential PET-MAD, first guess at the structure, which DFT may not use (10 atoms): 16 s on 4 vCPUs (AMD EPYC).", "r²SCAN single point, 7 runs (10 atoms): from 8 s (288 k-points, light settings) to 21 s (288 k-points, spin-polarised, light settings) on 4 vCPUs (AMD EPYC), summing to 97 s.", "r²SCAN single point, 5 runs (20 atoms, 144 k-points, spin-polarised, light settings): 6 to 14 s each on 16 vCPUs (AMD EPYC), summing to 48 s.", "r²SCAN relaxation, 2 runs (10 atoms): 9 s (676 k-points, 4 steps) and 10 s (324 k-points, 7 steps) on 16 vCPUs (AMD EPYC).", "r²SCAN single point with band energies (10 atoms, 507 k-points, bands at 169 k-points): 8 s on 16 vCPUs (AMD EPYC).", "r²SCAN single point with density of states (10 atoms, 162 k-points, 1,296-point k-mesh for the density of states): 17 s on 4 vCPUs (AMD EPYC).", "r²SCAN+SOC single point with density of states (10 atoms, 162 k-points, 1,296-point k-mesh for the density of states): 20 s on 16 vCPUs (AMD EPYC).", "Together these used 34 vCPU-minutes."]}}